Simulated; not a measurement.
{"formula": "Sr2CaInN", "space_group": "P4/mmm", "property": "plasma frequency and Fermi velocity", "method": {"name": "r²SCAN+rVV10", "program": "The DFT code and BoltzTraP2 26.3.1", "known_error": "In our tests on 28 metals, its plasma frequencies missed the measured ones by 13% in the median and were mostly too high, most of all in the magnets Fe and FeSn, at 1.7 and 2.6 times the measured."}, "notes": ["BoltzTraP2 interpolated the bands from 196 irreducible k-points. The sums over the Fermi surface are at 300 K, without spin–orbit coupling. The plasma frequency is Drude's, unscreened. All electrons are taken to have one mean free path λ, which isn't calculated. Correlations that make electrons heavier are left out.", "These are the figures of the magnetic order that is given, and can change much with that order.", "The remaining notes are on the crystal's structure and ground state.", "r²SCAN+rVV10 can give a metal moments that are too large, or that the real one lacks, and can choose the wrong order."], "structure": {"cell": {"a": 5.301, "c": 4.85}, "sites": [["Sr", "2e", 0, 0.5, 0.5], ["Ca", "1a", 0, 0, 0], ["In", "1c", 0.5, 0.5, 0], ["N", "1b", 0, 0, 0.5]], "relaxed_in": "r²SCAN+rVV10", "starting_structure": "a calculated one from the Alexandria database"}, "values": {"plasma_frequency_eV": 1.9, "rms_fermi_velocity_1e5_m_per_s": 2.89, "resistivity_times_mean_free_path_1e-16_ohm_m2": 42.4, "lowest_plasma_frequency_eV": 0.75, "highest_plasma_frequency_eV": 2.27, "resistivity_times_mean_free_path_along_best_axis_1e-16_ohm_m2": 30.7, "resistivity_times_mean_free_path_along_worst_axis_1e-16_ohm_m2": 177}, "ground_state": {"method": "r²SCAN+rVV10", "program": "dft", "energy_above_hull_meV_per_atom": 61, "magnetic_order": "antiferromagnetic"}, "notes_on_the_results": {"notes": ["The plasma frequency is 2.27 eV in the ab plane and 0.75 along c, with a root mean square of 1.90. On their own k-mesh, these sums have 0.45 states per eV and atom at the Fermi level.", "The resistivity times λ is 30.7 × 10⁻¹⁶ Ω m² in the ab plane and 177 along c, with a harmonic mean of 42.4."]}, "run_times": {"this_property": ["r²SCAN+rVV10 single point with band energies, 5 runs (10 atoms, 384 k-points, spin-polarised): from 14 s (bands at 40 k-points) to 37 s (bands at 320 k-points) on 16 vCPUs (AMD EPYC), summing to 1.9 min.", "BoltzTraP2, band interpolation and Boltzmann transport, 3 runs (10 atoms, 10 bands): from 4 s (196 irreducible k-points) to 5 s (90 irreducible k-points) on 4 vCPUs, summing to 14 s.", "Together these used 31 vCPU-minutes."]}}